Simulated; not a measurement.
{"formula": "MoN2", "space_group": "P6_3/mmc", "property": "electronic permittivity and Born charges", "method": {"name": "HSE06 perturbation theory, with the ions held, on the structure from r²SCAN", "program": "dft", "known_error": "In our tests of HSE06 on 19 crystals without moments, the electronic permittivity was typically 2% from the measured one, and at worst 35% too low."}, "notes": ["The indices and the reflectance, at normal incidence, hold well below the gap and above the vibrations, and the polarisability is by Clausius and Mossotti's relation. A single permittivity is a mean over directions, and the single index and the reflectance follow from the mean electronic permittivity. The principal indices are listed lowest first, and the birefringence is their spread.", "Tensors have x along a and y in the plane of a and b, and a Born tensor is that of the atom at its site's listed position, with a row for each direction of the field.", "The structure's stability wasn't tested in HSE06.", "The remaining notes are on the crystal's structure and ground state.", "The gap in r²SCAN is typically 20 to 30% too narrow, by our tests."], "caution": "Some of these results are doubtful; see the notes after them.", "values": {"electronic_permittivity": 14.9, "refractive_index": 3.86, "principal_refractive_indices": [3.421, 4.062, 4.062], "birefringence": 0.642, "reflectance_below_the_gap": 0.346, "electronic_polarisability_Å3_per_formula_unit": 5.56, "electronic_permittivity_tensor": [[16.5, 0, 0], [0, 16.5, 0], [0, 0, 11.7]], "born_charges_e": [{"site": "Mo", "mean": 0.15, "tensor": [[0.39, 0, 0], [0, 0.39, 0], [0, 0, -0.35]]}, {"site": "N", "mean": -0.07, "tensor": [[-0.2, 0, 0], [0, -0.2, 0], [0, 0, 0.17]]}]}, "structure": {"cell": {"a": 2.912, "c": 7.715}, "sites": [["Mo", "2c", "1/3", "2/3", 0.25], ["N", "4e", 0, 0, 0.0893]], "relaxed_in": "r²SCAN", "starting_structure": "a calculated one from the Open Quantum Materials Database"}, "ground_state": {"method": "r²SCAN", "program": "dft", "energy_above_hull_meV_per_atom": 32, "magnetic_order": "none"}, "notes_on_the_results": {"notes": ["Where the gap without exact exchange is narrow or closed, as it is here, HSE06's electronic permittivity can be far off."]}, "run_times": {"this_property": ["HSE06 single point (6 atoms, 192 k-points): 5 s on 16 vCPUs (AMD EPYC).", "HSE06 DFPT permittivity and Born charges with their ground state (6 atoms, 192 k-points, 256-point k-mesh for the field's response in a reduced basis, 3,872-point k-mesh for the sum of the electric susceptibility, 32-point k-mesh for the exact exchange in that response): 2.8 min on 16 vCPUs (AMD EPYC).", "Together these used 46 vCPU-minutes."]}}